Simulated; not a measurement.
{"material": "amorphous Y₀.₈Si₀.₂O₁.₆ on 4H-SiC", "family": "amorphous insulators on GaN and silicon carbide", "design": {"channel": "4H-SiC", "host": "Y", "guest": "Si", "share": 0.2, "nitrogen": 0}, "what": "one periodic stack of amorphous Y₀.₈Si₀.₂O₁.₆ and 4H-SiC(0001), with two interfaces", "formula": "Y28C120H24O68Si127", "method": "Quenched from the melt with the learned potential PET-MAD, and partly relaxed in r²SCAN with the channel's inner planes held. The barriers use this stack's line-up, HSE06 edges for the channel, and dielectric-dependent PBE0 edges for the vibrating glass. The channel is two mirrored halves, whose backs are capped with hydrogen and face each other across a gap.", "check_against_measurements": {"summary": "Barriers for holes were compared with 18 photoemission values from three groups, mostly of simple oxides on GaN. A change of insulator within one group's values was 0.63 eV off, against 1.03 eV for predicting no change, but among the metal oxides alone it was hardly better than predicting no change. Barriers for electrons failed the same check (1.6 eV off, no better than no change), and oxynitrides, the interface's own dipole and the other properties are unchecked.", "properties": {"barrier for holes": {"bar": "missed, with an error in a change of 0.63 eV, where 0.5 was allowed and predicting no change gives 1.03", "least_change_taken_as_resolved": "0.65 eV"}}, "failed": {"barrier for electrons": "an error in a change of 1.63 eV, against a bar of 0.50 and 1.60 for predicting no change"}}, "known_limit": "Against 12 measured cases on GaN and SiC, ten of this method's conduction edges were within about 0.8 eV, as often high as low. MgO's was about 3 eV too low, and that of an oxide of Al and Ti 1.5 eV too high. So a change in the barrier for electrons between insulators was no better than predicting none.", "caveats": ["By our own rule, a cell is partly crystallised if its cations' strongest Bragg peak is over half a perfect crystal's. Glassy ones have 0.15 to 0.4 of it, and some lie between.", "The hybrid's gaps of these glasses can miss those of real films by about 2 eV either way. Silica's is 9.9 eV against a measured 8.9 (Afanas'ev and Stesmans, 2000), and MgO's barriers on GaN are 2.3 eV for holes and 0.1 for electrons, against a measured 1.2 and 2.8 (Supardan and colleagues, 2019)."], "quench_ps": 13.8, "partly_crystallised": false, "strongest_bragg_peak_of_the_cations": 0.273, "barriers_ev": {"electrons": 0.24, "holes": 2.892}, "r2scan_gap_at_one_k_point_ev": 2.112, "largest_force_left_ev_angstrom": 0.05, "structure_from_learned_potential": {"lattice_angstrom": [[9.228, 5.328, 0.0], [-9.228, 5.328, 0.0], [0.0, 0.0, 44.766]], "sites_fractional": [["Si", 0.9917, 0.494, 0.612], ["Si", 0.1621, 0.8324, 0.6126], ["Si", 0.9958, 0.9956, 0.6109], ["Si", 0.1597, 0.3312, 0.6116], ["Si", 0.3289, 0.6675, 0.6149], ["Si", 0.3302, 0.1687, 0.6118], ["Si", 0.5001, 0.5066, 0.6134], ["Si", 0.6698, 0.8357, 0.6148], ["Si", 0.4964, 0.0038, 0.6151], ["Si", 0.6615, 0.3356, 0.613], ["Si", 0.8314, 0.6626, 0.6119], ["Si", 0.8243, 0.1674, 0.6107], ["C", 0.1631, 0.6654, 0.5993], ["C", 0.3299, 0.0001, 0.5991], ["C", 0.1628, 0.1659, 0.598], ["C", 0.3294, 0.5011, 0.5996], ["C", 0.4989, 0.8347, 0.6013], ["C", 0.4959, 0.3371, 0.5987], ["C", 0.666, 0.6692, 0.5988], ["C", 0.8303, 0.0009, 0.5984], ["C", 0.659, 0.1668, 0.598], ["C", 0.829, 0.497, 0.5974], ["C", 0.9978, 0.8313, 0.5976], ["C", 0.9953, 0.3307, 0.5974], ["Si", 0.1663, 0.6666, 0.5566], ["Si", 0.3331, 0.9999, 0.5565], ["Si", 0.1661, 0.1666, 0.5558], ["Si", 0.3328, 0.5006, 0.5566], ["Si", 0.4999, 0.8337, 0.5574], ["Si", 0.4996, 0.3345, 0.5563], ["Si", 0.6663, 0.6672, 0.5564], ["Si", 0.8322, 0.9996, 0.5561], ["Si", 0.6648, 0.1664, 0.5561], ["Si", 0.8324, 0.4992, 0.5559], ["Si", 0.9999, 0.8328, 0.5558], ["Si", 0.9992, 0.3329, 0.5556], ["C", 0.1667, 0.5, 0.542], ["C", 0.3333, 0.8333, 0.542], ["C", 0.1667, 1.0, 0.542], ["C", 0.3333, 0.3333, 0.542], ["C", 0.5, 0.6667, 0.542], ["C", 0.5, 0.1667, 0.542], ["C", 0.6667, 0.5, 0.542], ["C", 0.8333, 0.8333, 0.542], ["C", 0.6667, 1.0, 0.542], ["C", 0.8333, 0.3333, 0.542], ["C", 0.0, 0.6667, 0.542], ["C", 0.0, 0.1667, 0.542], ["Si", 0.1667, 0.5, 0.4997], ["Si", 0.3333, 0.8333, 0.4997], ["Si", 0.1667, 1.0, 0.4997], ["Si", 0.3333, 0.3333, 0.4997], ["Si", 0.5, 0.6667, 0.4997], ["Si", 0.5, 0.1667, 0.4997], ["Si", 0.6667, 0.5, 0.4997], ["Si", 0.8333, 0.8333, 0.4997], ["Si", 0.6667, 1.0, 0.4997], ["Si", 0.8333, 0.3333, 0.4997], ["Si", 0.0, 0.6667, 0.4997], ["Si", 0.0, 0.1667, 0.4997], ["C", 0.1667, 0.6667, 0.4856], ["C", 0.3333, 0.0, 0.4856], ["C", 0.1667, 0.1667, 0.4856], ["C", 0.3333, 0.5, 0.4856], ["C", 0.5, 0.8333, 0.4856], ["C", 0.5, 0.3333, 0.4856], ["C", 0.6667, 0.6667, 0.4856], ["C", 0.8333, 0.0, 0.4856], ["C", 0.6667, 0.1667, 0.4856], ["C", 0.8333, 0.5, 0.4856], ["C", 0.0, 0.8333, 0.4856], ["C", 0.0, 0.3333, 0.4856], ["Si", 0.1667, 0.6667, 0.4434], ["Si", 0.3333, 0.0, 0.4434], ["Si", 0.1667, 0.1667, 0.4434], ["Si", 0.3333, 0.5, 0.4434], ["Si", 0.5, 0.8333, 0.4434], ["Si", 0.5, 0.3333, 0.4434], ["Si", 0.6667, 0.6667, 0.4434], ["Si", 0.8333, 0.0, 0.4434], ["Si", 0.6667, 0.1667, 0.4434], ["Si", 0.8333, 0.5, 0.4434], ["Si", 0.0, 0.8333, 0.4434], ["Si", 0.0, 0.3333, 0.4434], ["C", 1.0, 0.5, 0.4295], ["C", 0.1667, 0.8333, 0.4295], ["C", 0.0, 0.0, 0.4295], ["C", 0.1667, 0.3333, 0.4295], ["C", 0.3333, 0.6667, 0.4295], ["C", 0.3333, 0.1667, 0.4295], ["C", 0.5, 0.5, 0.4295], ["C", 0.6667, 0.8333, 0.4295], ["C", 0.5, 1.0, 0.4295], ["C", 0.6667, 0.3333, 0.4295], ["C", 0.8333, 0.6667, 0.4295], ["C", 0.8333, 0.1667, 0.4295], ["Si", 1.0, 0.5, 0.3872], ["Si", 0.1667, 0.8333, 0.3872], ["Si", 0.0, 0.0, 0.3872], ["Si", 0.1667, 0.3333, 0.3872], ["Si", 0.3333, 0.6667, 0.3872], ["Si", 0.3333, 0.1667, 0.3872], ["Si", 0.5, 0.5, 0.3872], ["Si", 0.6667, 0.8333, 0.3872], ["Si", 0.5, 1.0, 0.3872], ["Si", 0.6667, 0.3333, 0.3872], ["Si", 0.8333, 0.6667, 0.3872], ["Si", 0.8333, 0.1667, 0.3872], ["C", 0.1667, 0.6667, 0.3731], ["C", 0.3333, 0.0, 0.3731], ["C", 0.1667, 0.1667, 0.3731], ["C", 0.3333, 0.5, 0.3731], ["C", 0.5, 0.8333, 0.3731], ["C", 0.5, 0.3333, 0.3731], ["C", 0.6667, 0.6667, 0.3731], ["C", 0.8333, 0.0, 0.3731], ["C", 0.6667, 0.1667, 0.3731], ["C", 0.8333, 0.5, 0.3731], ["C", 0.0, 0.8333, 0.3731], ["C", 0.0, 0.3333, 0.3731], ["H", 0.1667, 0.6667, 0.3492], ["H", 0.3333, 0.0, 0.3492], ["H", 0.1667, 0.1667, 0.3492], ["H", 0.3333, 0.5, 0.3492], ["H", 0.5, 0.8333, 0.3492], ["H", 0.5, 0.3333, 0.3492], ["H", 0.6667, 0.6667, 0.3492], ["H", 0.8333, 0.0, 0.3492], ["H", 0.6667, 0.1667, 0.3492], ["H", 0.8333, 0.5, 0.3492], ["H", 0.0, 0.8333, 0.3492], ["H", 0.0, 0.3333, 0.3492], ["Si", 0.0069, 0.5049, 0.9995], ["Si", 0.1687, 0.8346, 0.9982], ["Si", 0.0058, 0.0039, 0.0015], ["Si", 0.1683, 0.336, 0.0003], ["Si", 0.343, 0.6763, 0.0003], ["Si", 0.3374, 0.1667, 0.9998], ["Si", 0.4929, 0.497, 0.0007], ["Si", 0.6725, 0.8384, 0.0014], ["Si", 0.5042, 0.001, 0.9987], ["Si", 0.6704, 0.3412, 0.9996], ["Si", 0.8326, 0.6685, 0.9991], ["Si", 0.8371, 0.1693, 0.0008], ["C", 0.172, 0.671, 0.0137], ["C", 0.3364, 0.9998, 0.0132], ["C", 0.1716, 0.17, 0.0139], ["C", 0.3315, 0.5032, 0.0147], ["C", 0.5077, 0.8397, 0.0146], ["C", 0.5014, 0.3342, 0.0144], ["C", 0.6654, 0.6669, 0.0133], ["C", 0.8386, 0.0035, 0.0153], ["C", 0.6695, 0.1707, 0.0128], ["C", 0.8384, 0.5049, 0.0134], ["C", 0.0012, 0.8347, 0.0133], ["C", 0.0017, 0.3358, 0.0139], ["Si", 0.1675, 0.6675, 0.0559], ["Si", 0.3339, 0.9996, 0.0557], ["Si", 0.1678, 0.1673, 0.0563], ["Si", 0.3326, 0.5005, 0.0565], ["Si", 0.5011, 0.8345, 0.0565], ["Si", 0.5001, 0.3332, 0.0563], ["Si", 0.6664, 0.6666, 0.056], ["Si", 0.8342, 0.0005, 0.0569], ["Si", 0.6668, 0.1674, 0.0558], ["Si", 0.8343, 0.501, 0.0559], ["Si", 0.0002, 0.8332, 0.0559], ["Si", 0.0003, 0.3341, 0.0562], ["C", 0.1667, 0.5, 0.0702], ["C", 0.3333, 0.8333, 0.0702], ["C", 0.1667, 1.0, 0.0702], ["C", 0.3333, 0.3333, 0.0702], ["C", 0.5, 0.6667, 0.0702], ["C", 0.5, 0.1667, 0.0702], ["C", 0.6667, 0.5, 0.0702], ["C", 0.8333, 0.8333, 0.0702], ["C", 0.6667, 1.0, 0.0702], ["C", 0.8333, 0.3333, 0.0702], ["C", 0.0, 0.6667, 0.0702], ["C", 0.0, 0.1667, 0.0702], ["Si", 0.1667, 0.5, 0.1125], ["Si", 0.3333, 0.8333, 0.1125], ["Si", 0.1667, 1.0, 0.1125], ["Si", 0.3333, 0.3333, 0.1125], ["Si", 0.5, 0.6667, 0.1125], ["Si", 0.5, 0.1667, 0.1125], ["Si", 0.6667, 0.5, 0.1125], ["Si", 0.8333, 0.8333, 0.1125], ["Si", 0.6667, 1.0, 0.1125], ["Si", 0.8333, 0.3333, 0.1125], ["Si", 0.0, 0.6667, 0.1125], ["Si", 0.0, 0.1667, 0.1125], ["C", 0.1667, 0.6667, 0.1266], ["C", 0.3333, 0.0, 0.1266], ["C", 0.1667, 0.1667, 0.1266], ["C", 0.3333, 0.5, 0.1266], ["C", 0.5, 0.8333, 0.1266], ["C", 0.5, 0.3333, 0.1266], ["C", 0.6667, 0.6667, 0.1266], ["C", 0.8333, 0.0, 0.1266], ["C", 0.6667, 0.1667, 0.1266], ["C", 0.8333, 0.5, 0.1266], ["C", 0.0, 0.8333, 0.1266], ["C", 0.0, 0.3333, 0.1266], ["Si", 0.1667, 0.6667, 0.1687], ["Si", 0.3333, 0.0, 0.1687], ["Si", 0.1667, 0.1667, 0.1687], ["Si", 0.3333, 0.5, 0.1687], ["Si", 0.5, 0.8333, 0.1687], ["Si", 0.5, 0.3333, 0.1687], ["Si", 0.6667, 0.6667, 0.1687], ["Si", 0.8333, 0.0, 0.1687], ["Si", 0.6667, 0.1667, 0.1687], ["Si", 0.8333, 0.5, 0.1687], ["Si", 0.0, 0.8333, 0.1687], ["Si", 0.0, 0.3333, 0.1687], ["C", 1.0, 0.5, 0.1827], ["C", 0.1667, 0.8333, 0.1827], ["C", 0.0, 0.0, 0.1827], ["C", 0.1667, 0.3333, 0.1827], ["C", 0.3333, 0.6667, 0.1827], ["C", 0.3333, 0.1667, 0.1827], ["C", 0.5, 0.5, 0.1827], ["C", 0.6667, 0.8333, 0.1827], ["C", 0.5, 1.0, 0.1827], ["C", 0.6667, 0.3333, 0.1827], ["C", 0.8333, 0.6667, 0.1827], ["C", 0.8333, 0.1667, 0.1827], ["Si", 1.0, 0.5, 0.225], ["Si", 0.1667, 0.8333, 0.225], ["Si", 0.0, 0.0, 0.225], ["Si", 0.1667, 0.3333, 0.225], ["Si", 0.3333, 0.6667, 0.225], ["Si", 0.3333, 0.1667, 0.225], ["Si", 0.5, 0.5, 0.225], ["Si", 0.6667, 0.8333, 0.225], ["Si", 0.5, 1.0, 0.225], ["Si", 0.6667, 0.3333, 0.225], ["Si", 0.8333, 0.6667, 0.225], ["Si", 0.8333, 0.1667, 0.225], ["C", 0.1667, 0.6667, 0.2391], ["C", 0.3333, 0.0, 0.2391], ["C", 0.1667, 0.1667, 0.2391], ["C", 0.3333, 0.5, 0.2391], ["C", 0.5, 0.8333, 0.2391], ["C", 0.5, 0.3333, 0.2391], ["C", 0.6667, 0.6667, 0.2391], ["C", 0.8333, 0.0, 0.2391], ["C", 0.6667, 0.1667, 0.2391], ["C", 0.8333, 0.5, 0.2391], ["C", 0.0, 0.8333, 0.2391], ["C", 0.0, 0.3333, 0.2391], ["H", 0.1667, 0.6667, 0.263], ["H", 0.3333, 0.0, 0.263], ["H", 0.1667, 0.1667, 0.263], ["H", 0.3333, 0.5, 0.263], ["H", 0.5, 0.8333, 0.263], ["H", 0.5, 0.3333, 0.263], ["H", 0.6667, 0.6667, 0.263], ["H", 0.8333, 0.0, 0.263], ["H", 0.6667, 0.1667, 0.263], ["H", 0.8333, 0.5, 0.263], ["H", 0.0, 0.8333, 0.263], ["H", 0.0, 0.3333, 0.263], ["O", 0.5568, 0.5889, 0.7771], ["Y", 0.1973, 0.7343, 0.8624], ["Y", 0.2207, 0.5311, 0.9366], ["O", 0.6678, 0.3534, 0.9631], ["O", 0.225, 0.5552, 0.8444], ["O", 0.6858, 0.838, 0.652], ["Y", 0.4724, 0.116, 0.7978], ["O", 0.1839, 0.3043, 0.7791], ["O", 0.1382, 0.104, 0.8864], ["Y", 0.528, 0.1802, 0.9352], ["O", 0.1703, 0.9818, 0.7783], ["O", 0.8376, 0.6582, 0.6475], ["O", 0.0939, 0.9876, 0.7022], ["O", 0.7375, 0.9365, 0.7991], ["Y", 0.2214, 0.217, 0.9294], ["O", 0.164, 0.334, 0.9635], ["O", 0.264, 0.8075, 0.7169], ["Y", 0.8789, 0.7971, 0.6823], ["Y", 0.1406, 0.7479, 0.7667], ["O", 0.4922, 0.018, 0.6519], ["Y", 0.1173, 0.638, 0.6773], ["O", 0.6879, 0.8838, 0.8587], ["Y", 0.92, 0.936, 0.8724], ["O", 0.0106, 0.48, 0.7177], ["O", 0.0614, 0.2305, 0.7177], ["O", 0.788, 0.5275, 0.9042], ["O", 0.3598, 0.5105, 0.7113], ["O", 0.8959, 0.4714, 0.8573], ["Si", 0.8993, 0.1497, 0.7355], ["Y", 0.1661, 0.1162, 0.7412], ["O", 0.9149, 0.2044, 0.8451], ["O", 0.4469, 0.2994, 0.9079], ["O", 0.9583, 0.674, 0.7059], ["O", 0.76, 0.632, 0.8503], ["O", 0.4972, 0.5227, 0.6506], ["O", 0.1541, 0.8262, 0.9622], ["O", 0.5711, 0.6845, 0.9101], ["O", 0.369, 0.6984, 0.9643], ["O", 0.1482, 0.3181, 0.6491], ["O", 0.9024, 0.2476, 0.7628], ["Y", 0.9563, 0.1437, 0.8005], ["Si", 0.6263, 0.9037, 0.8265], ["O", 0.3362, 0.1591, 0.9631], ["Y", 0.5645, 0.887, 0.9214], ["O", 0.5923, 0.0383, 0.827], ["Y", 0.6207, 0.5363, 0.9314], ["Y", 0.2967, 0.0093, 0.681], ["O", 0.0151, 0.985, 0.8255], ["O", 0.9985, 0.0154, 0.9636], ["O", 0.4795, 0.7504, 0.8218], ["O", 0.9853, 0.4777, 0.6479], ["Y", 0.6742, 0.806, 0.7554], ["O", 0.3865, 0.7845, 0.889], ["Y", 0.9944, 0.6637, 0.9333], ["Si", 0.8893, 0.5282, 0.7265], ["O", 0.4667, 0.481, 0.9652], ["Y", 0.336, 0.5316, 0.8021], ["O", 0.6528, 0.3352, 0.6488], ["Y", 0.964, 0.1411, 0.6719], ["Si", 0.14, 0.9515, 0.8142], ["O", 0.7258, 0.4045, 0.7175], ["Y", 0.6728, 0.2053, 0.6811], ["Y", 0.3328, 0.3504, 0.6758], ["Si", 0.8569, 0.5906, 0.8714], ["O", 0.701, 0.867, 0.9641], ["O", 0.5686, 0.2834, 0.8394], ["O", 0.161, 0.8311, 0.65], ["O", 0.0227, 0.5116, 0.9629], ["O", 0.6207, 0.1074, 0.9009], ["O", 0.2451, 0.4053, 0.8999], ["O", 0.0997, 0.5751, 0.9021], ["Y", 0.6326, 0.4857, 0.8128], ["O", 0.3669, 0.2484, 0.7158], ["O", 0.8436, 0.1497, 0.9638], ["Y", 0.0687, 0.3934, 0.8714], ["O", 0.1194, 0.7898, 0.8179], ["O", 0.5259, 0.8378, 0.727], ["O", 0.8127, 0.1696, 0.6475], ["O", 0.3234, 0.6671, 0.6525], ["Y", 0.168, 0.4449, 0.7404], ["Y", 0.553, 0.4412, 0.7365], ["O", 0.4022, 0.9348, 0.766], ["O", 0.6824, 0.6947, 0.7148], ["O", 0.9043, 0.0113, 0.751], ["O", 0.5123, 0.9994, 0.9619], ["O", 0.4879, 0.0633, 0.7121], ["O", 0.2248, 0.6075, 0.7738], ["O", 0.4343, 0.4545, 0.838], ["O", 0.2928, 0.0604, 0.8311], ["O", 0.3244, 0.1729, 0.6488], ["Si", 0.4278, 0.9146, 0.7308], ["O", 0.8371, 0.9934, 0.9155], ["Y", 0.3585, 0.2489, 0.8623], ["Y", 0.4661, 0.6459, 0.868], ["Y", 0.5117, 0.7091, 0.6834], ["O", 0.9885, 0.9856, 0.6475], ["O", 0.5451, 0.32, 0.777], ["O", 0.7918, 0.1073, 0.7077], ["Si", 0.8516, 0.0101, 0.9508], ["Y", 0.7114, 0.2147, 0.8594], ["O", 0.9994, 0.7551, 0.8811], ["O", 0.9063, 0.5851, 0.761], ["O", 0.8218, 0.6638, 0.9623]]}, "structure_after_r2scan": {"lattice_angstrom": [[9.228, 5.328, 0.0], [-9.228, 5.328, 0.0], [0.0, 0.0, 44.766]], "sites_fractional": [["Si", 0.995, 0.4943, 0.6119], ["Si", 0.1611, 0.8251, 0.6127], ["Si", 0.9979, 0.9922, 0.6113], ["Si", 0.1615, 0.3298, 0.6112], ["Si", 0.3339, 0.6684, 0.6128], ["Si", 0.3308, 0.1657, 0.6124], ["Si", 0.5003, 0.5037, 0.6128], ["Si", 0.67, 0.835, 0.6134], ["Si", 0.4987, 0.0008, 0.6138], ["Si", 0.6632, 0.3332, 0.6131], ["Si", 0.8294, 0.6609, 0.6117], ["Si", 0.8271, 0.1669, 0.6101], ["C", 0.1652, 0.6631, 0.5984], ["C", 0.3296, 0.9969, 0.5995], ["C", 0.164, 0.1634, 0.5982], ["C", 0.3307, 0.499, 0.599], ["C", 0.5015, 0.8349, 0.5994], ["C", 0.4969, 0.3342, 0.599], ["C", 0.6652, 0.6672, 0.5982], ["C", 0.8337, 0.0004, 0.5983], ["C", 0.6612, 0.1657, 0.5977], ["C", 0.8302, 0.4962, 0.5978], ["C", 0.998, 0.8281, 0.5978], ["C", 0.9971, 0.3303, 0.5972], ["Si", 0.1664, 0.6661, 0.5562], ["Si", 0.3327, 0.9993, 0.5566], ["Si", 0.1662, 0.166, 0.5559], ["Si", 0.3329, 0.4999, 0.5563], ["Si", 0.5006, 0.8339, 0.5567], ["Si", 0.4996, 0.3338, 0.5564], ["Si", 0.666, 0.6666, 0.5562], ["Si", 0.8332, 0.9998, 0.556], ["Si", 0.6653, 0.1664, 0.5559], ["Si", 0.8326, 0.499, 0.5561], ["Si", 0.9999, 0.8322, 0.5559], ["Si", 0.9996, 0.3329, 0.5555], ["C", 0.1667, 0.5, 0.542], ["C", 0.3333, 0.8333, 0.542], ["C", 0.1667, 1.0, 0.542], ["C", 0.3333, 0.3333, 0.542], ["C", 0.5, 0.6667, 0.542], ["C", 0.5, 0.1667, 0.542], ["C", 0.6667, 0.5, 0.542], ["C", 0.8333, 0.8333, 0.542], ["C", 0.6667, 1.0, 0.542], ["C", 0.8333, 0.3333, 0.542], ["C", 0.0, 0.6667, 0.542], ["C", 0.0, 0.1667, 0.542], ["Si", 0.1667, 0.5, 0.4997], ["Si", 0.3333, 0.8333, 0.4997], ["Si", 0.1667, 1.0, 0.4997], ["Si", 0.3333, 0.3333, 0.4997], ["Si", 0.5, 0.6667, 0.4997], ["Si", 0.5, 0.1667, 0.4997], ["Si", 0.6667, 0.5, 0.4997], ["Si", 0.8333, 0.8333, 0.4997], ["Si", 0.6667, 1.0, 0.4997], ["Si", 0.8333, 0.3333, 0.4997], ["Si", 0.0, 0.6667, 0.4997], ["Si", 0.0, 0.1667, 0.4997], ["C", 0.1667, 0.6667, 0.4856], ["C", 0.3333, 0.0, 0.4856], ["C", 0.1667, 0.1667, 0.4856], ["C", 0.3333, 0.5, 0.4856], ["C", 0.5, 0.8333, 0.4856], ["C", 0.5, 0.3333, 0.4856], ["C", 0.6667, 0.6667, 0.4856], ["C", 0.8333, 0.0, 0.4856], ["C", 0.6667, 0.1667, 0.4856], ["C", 0.8333, 0.5, 0.4856], ["C", 0.0, 0.8333, 0.4856], ["C", 0.0, 0.3333, 0.4856], ["Si", 0.1667, 0.6667, 0.4434], ["Si", 0.3333, 0.0, 0.4434], ["Si", 0.1667, 0.1667, 0.4434], ["Si", 0.3333, 0.5, 0.4434], ["Si", 0.5, 0.8333, 0.4434], ["Si", 0.5, 0.3333, 0.4434], ["Si", 0.6667, 0.6667, 0.4434], ["Si", 0.8333, 0.0, 0.4434], ["Si", 0.6667, 0.1667, 0.4434], ["Si", 0.8333, 0.5, 0.4434], ["Si", 0.0, 0.8333, 0.4434], ["Si", 0.0, 0.3333, 0.4434], ["C", 1.0, 0.5, 0.4295], ["C", 0.1667, 0.8333, 0.4295], ["C", 0.0, 0.0, 0.4295], ["C", 0.1667, 0.3333, 0.4295], ["C", 0.3333, 0.6667, 0.4295], ["C", 0.3333, 0.1667, 0.4295], ["C", 0.5, 0.5, 0.4295], ["C", 0.6667, 0.8333, 0.4295], ["C", 0.5, 1.0, 0.4295], ["C", 0.6667, 0.3333, 0.4295], ["C", 0.8333, 0.6667, 0.4295], ["C", 0.8333, 0.1667, 0.4295], ["Si", 1.0, 0.5, 0.3872], ["Si", 0.1667, 0.8333, 0.3872], ["Si", 0.0, 0.0, 0.3872], ["Si", 0.1667, 0.3333, 0.3872], ["Si", 0.3333, 0.6667, 0.3872], ["Si", 0.3333, 0.1667, 0.3872], ["Si", 0.5, 0.5, 0.3872], ["Si", 0.6667, 0.8333, 0.3872], ["Si", 0.5, 1.0, 0.3872], ["Si", 0.6667, 0.3333, 0.3872], ["Si", 0.8333, 0.6667, 0.3872], ["Si", 0.8333, 0.1667, 0.3872], ["C", 0.1667, 0.6667, 0.3731], ["C", 0.3333, 0.0, 0.3731], ["C", 0.1667, 0.1667, 0.3731], ["C", 0.3333, 0.5, 0.3731], ["C", 0.5, 0.8333, 0.3731], ["C", 0.5, 0.3333, 0.3731], ["C", 0.6667, 0.6667, 0.3731], ["C", 0.8333, 0.0, 0.3731], ["C", 0.6667, 0.1667, 0.3731], ["C", 0.8333, 0.5, 0.3731], ["C", 0.0, 0.8333, 0.3731], ["C", 0.0, 0.3333, 0.3731], ["H", 0.1667, 0.6667, 0.3492], ["H", 0.3333, 0.0, 0.3492], ["H", 0.1667, 0.1667, 0.3492], ["H", 0.3333, 0.5, 0.3492], ["H", 0.5, 0.8333, 0.3492], ["H", 0.5, 0.3333, 0.3492], ["H", 0.6667, 0.6667, 0.3492], ["H", 0.8333, 0.0, 0.3492], ["H", 0.6667, 0.1667, 0.3492], ["H", 0.8333, 0.5, 0.3492], ["H", 0.0, 0.8333, 0.3492], ["H", 0.0, 0.3333, 0.3492], ["Si", 0.0057, 0.5032, 0.9995], ["Si", 0.1677, 0.8333, 0.9979], ["Si", 0.0046, 0.0028, 0.0015], ["Si", 0.1669, 0.3348, 0.0001], ["Si", 0.3427, 0.675, 0.9999], ["Si", 0.337, 0.1651, 1.0], ["Si", 0.4913, 0.4949, 0.0006], ["Si", 0.6715, 0.8364, 0.0017], ["Si", 0.5026, 0.999, 0.9992], ["Si", 0.6693, 0.3393, 0.9996], ["Si", 0.8319, 0.6671, 0.9991], ["Si", 0.8354, 0.1676, 0.0006], ["C", 0.1716, 0.6699, 0.0134], ["C", 0.335, 0.998, 0.0133], ["C", 0.1708, 0.169, 0.0136], ["C", 0.3308, 0.5023, 0.0145], ["C", 0.5066, 0.8377, 0.0146], ["C", 0.5008, 0.3332, 0.0144], ["C", 0.6645, 0.6651, 0.0132], ["C", 0.8376, 0.0024, 0.0152], ["C", 0.6686, 0.1694, 0.0128], ["C", 0.8377, 0.5035, 0.0133], ["C", 0.0005, 0.8339, 0.0131], ["C", 0.0003, 0.3341, 0.0137], ["Si", 0.1676, 0.6673, 0.0557], ["Si", 0.3335, 0.9991, 0.0557], ["Si", 0.1677, 0.1672, 0.0562], ["Si", 0.3323, 0.5004, 0.0563], ["Si", 0.5008, 0.834, 0.0565], ["Si", 0.5, 0.333, 0.0562], ["Si", 0.6661, 0.666, 0.056], ["Si", 0.834, 0.0004, 0.0569], ["Si", 0.6668, 0.1672, 0.0558], ["Si", 0.8342, 0.5007, 0.0558], ["Si", 0.0001, 0.833, 0.0558], ["Si", 1.0, 0.3337, 0.0561], ["C", 0.1667, 0.5, 0.0702], ["C", 0.3333, 0.8333, 0.0702], ["C", 0.1667, 1.0, 0.0702], ["C", 0.3333, 0.3333, 0.0702], ["C", 0.5, 0.6667, 0.0702], ["C", 0.5, 0.1667, 0.0702], ["C", 0.6667, 0.5, 0.0702], ["C", 0.8333, 0.8333, 0.0702], ["C", 0.6667, 1.0, 0.0702], ["C", 0.8333, 0.3333, 0.0702], ["C", 0.0, 0.6667, 0.0702], ["C", 0.0, 0.1667, 0.0702], ["Si", 0.1667, 0.5, 0.1125], ["Si", 0.3333, 0.8333, 0.1125], ["Si", 0.1667, 1.0, 0.1125], ["Si", 0.3333, 0.3333, 0.1125], ["Si", 0.5, 0.6667, 0.1125], ["Si", 0.5, 0.1667, 0.1125], ["Si", 0.6667, 0.5, 0.1125], ["Si", 0.8333, 0.8333, 0.1125], ["Si", 0.6667, 1.0, 0.1125], ["Si", 0.8333, 0.3333, 0.1125], ["Si", 0.0, 0.6667, 0.1125], ["Si", 0.0, 0.1667, 0.1125], ["C", 0.1667, 0.6667, 0.1266], ["C", 0.3333, 0.0, 0.1266], ["C", 0.1667, 0.1667, 0.1266], ["C", 0.3333, 0.5, 0.1266], ["C", 0.5, 0.8333, 0.1266], ["C", 0.5, 0.3333, 0.1266], ["C", 0.6667, 0.6667, 0.1266], ["C", 0.8333, 0.0, 0.1266], ["C", 0.6667, 0.1667, 0.1266], ["C", 0.8333, 0.5, 0.1266], ["C", 0.0, 0.8333, 0.1266], ["C", 0.0, 0.3333, 0.1266], ["Si", 0.1667, 0.6667, 0.1687], ["Si", 0.3333, 0.0, 0.1687], ["Si", 0.1667, 0.1667, 0.1687], ["Si", 0.3333, 0.5, 0.1687], ["Si", 0.5, 0.8333, 0.1687], ["Si", 0.5, 0.3333, 0.1687], ["Si", 0.6667, 0.6667, 0.1687], ["Si", 0.8333, 0.0, 0.1687], ["Si", 0.6667, 0.1667, 0.1687], ["Si", 0.8333, 0.5, 0.1687], ["Si", 0.0, 0.8333, 0.1687], ["Si", 0.0, 0.3333, 0.1687], ["C", 1.0, 0.5, 0.1827], ["C", 0.1667, 0.8333, 0.1827], ["C", 0.0, 0.0, 0.1827], ["C", 0.1667, 0.3333, 0.1827], ["C", 0.3333, 0.6667, 0.1827], ["C", 0.3333, 0.1667, 0.1827], ["C", 0.5, 0.5, 0.1827], ["C", 0.6667, 0.8333, 0.1827], ["C", 0.5, 1.0, 0.1827], ["C", 0.6667, 0.3333, 0.1827], ["C", 0.8333, 0.6667, 0.1827], ["C", 0.8333, 0.1667, 0.1827], ["Si", 1.0, 0.5, 0.225], ["Si", 0.1667, 0.8333, 0.225], ["Si", 0.0, 0.0, 0.225], ["Si", 0.1667, 0.3333, 0.225], ["Si", 0.3333, 0.6667, 0.225], ["Si", 0.3333, 0.1667, 0.225], ["Si", 0.5, 0.5, 0.225], ["Si", 0.6667, 0.8333, 0.225], ["Si", 0.5, 1.0, 0.225], ["Si", 0.6667, 0.3333, 0.225], ["Si", 0.8333, 0.6667, 0.225], ["Si", 0.8333, 0.1667, 0.225], ["C", 0.1667, 0.6667, 0.2391], ["C", 0.3333, 0.0, 0.2391], ["C", 0.1667, 0.1667, 0.2391], ["C", 0.3333, 0.5, 0.2391], ["C", 0.5, 0.8333, 0.2391], ["C", 0.5, 0.3333, 0.2391], ["C", 0.6667, 0.6667, 0.2391], ["C", 0.8333, 0.0, 0.2391], ["C", 0.6667, 0.1667, 0.2391], ["C", 0.8333, 0.5, 0.2391], ["C", 0.0, 0.8333, 0.2391], ["C", 0.0, 0.3333, 0.2391], ["H", 0.1667, 0.6667, 0.263], ["H", 0.3333, 0.0, 0.263], ["H", 0.1667, 0.1667, 0.263], ["H", 0.3333, 0.5, 0.263], ["H", 0.5, 0.8333, 0.263], ["H", 0.5, 0.3333, 0.263], ["H", 0.6667, 0.6667, 0.263], ["H", 0.8333, 0.0, 0.263], ["H", 0.6667, 0.1667, 0.263], ["H", 0.8333, 0.5, 0.263], ["H", 0.0, 0.8333, 0.263], ["H", 0.0, 0.3333, 0.263], ["O", 0.5543, 0.5649, 0.7778], ["Y", 0.1971, 0.7285, 0.8624], ["Y", 0.2164, 0.5284, 0.9362], ["O", 0.6657, 0.3497, 0.9631], ["O", 0.2153, 0.5428, 0.8441], ["O", 0.683, 0.8415, 0.6502], ["Y", 0.458, 0.0847, 0.7995], ["O", 0.183, 0.2841, 0.7807], ["O", 0.135, 0.0893, 0.889], ["Y", 0.5279, 0.1725, 0.9356], ["O", 0.198, 0.9815, 0.7826], ["O", 0.8239, 0.6558, 0.6473], ["O", 0.1203, 0.9724, 0.7054], ["O", 0.7339, 0.9123, 0.7987], ["Y", 0.2217, 0.2141, 0.9309], ["O", 0.161, 0.3329, 0.9632], ["O", 0.2704, 0.7936, 0.7167], ["Y", 0.901, 0.7845, 0.6835], ["Y", 0.1461, 0.7301, 0.7658], ["O", 0.4968, 0.0113, 0.6508], ["Y", 0.1476, 0.6104, 0.6787], ["O", 0.7028, 0.887, 0.8588], ["Y", 0.917, 0.9223, 0.8738], ["O", 0.0119, 0.4476, 0.7167], ["O", 0.0648, 0.2042, 0.7174], ["O", 0.7861, 0.5138, 0.9059], ["O", 0.3096, 0.5189, 0.7012], ["O", 0.8773, 0.4425, 0.8582], ["Si", 0.9024, 0.124, 0.7349], ["Y", 0.1828, 0.1073, 0.7431], ["O", 0.9155, 0.1922, 0.8442], ["O", 0.4421, 0.2895, 0.9083], ["O", 0.9722, 0.6481, 0.7024], ["O", 0.7444, 0.6034, 0.8519], ["O", 0.496, 0.5159, 0.6501], ["O", 0.1538, 0.8241, 0.9618], ["O", 0.572, 0.6737, 0.9101], ["O", 0.3695, 0.6956, 0.9635], ["O", 0.1514, 0.315, 0.6486], ["O", 0.9053, 0.2225, 0.7621], ["Y", 0.954, 0.1222, 0.8006], ["Si", 0.6271, 0.8801, 0.827], ["O", 0.3376, 0.1558, 0.9633], ["Y", 0.5514, 0.8669, 0.9236], ["O", 0.5831, 0.0082, 0.8262], ["Y", 0.6212, 0.5273, 0.9327], ["Y", 0.3, 0.9863, 0.678], ["O", 0.0178, 0.9669, 0.8266], ["O", 0.9967, 0.0143, 0.9634], ["O", 0.4847, 0.7207, 0.8251], ["O", 0.9945, 0.4813, 0.6477], ["Y", 0.6727, 0.7846, 0.755], ["O", 0.3762, 0.7579, 0.891], ["Y", 0.9925, 0.6593, 0.9336], ["Si", 0.8997, 0.5066, 0.7239], ["O", 0.4624, 0.476, 0.965], ["Y", 0.3284, 0.5096, 0.8032], ["O", 0.653, 0.3263, 0.649], ["Y", 0.9647, 0.1356, 0.6708], ["Si", 0.1368, 0.9229, 0.8166], ["O", 0.735, 0.383, 0.7156], ["Y", 0.6752, 0.1939, 0.6803], ["Y", 0.3351, 0.3479, 0.6763], ["Si", 0.8476, 0.5682, 0.8724], ["O", 0.6998, 0.8624, 0.9642], ["O", 0.5525, 0.2481, 0.8409], ["O", 0.1556, 0.8099, 0.65], ["O", 0.0211, 0.5092, 0.9627], ["O", 0.6032, 0.0828, 0.9011], ["O", 0.2426, 0.4026, 0.8995], ["O", 0.0915, 0.5654, 0.9014], ["Y", 0.6146, 0.4545, 0.816], ["O", 0.3727, 0.2871, 0.7215], ["O", 0.8393, 0.1462, 0.9634], ["Y", 0.0575, 0.3821, 0.8712], ["O", 0.1011, 0.7555, 0.8159], ["O", 0.5349, 0.8298, 0.7259], ["O", 0.818, 0.1702, 0.6469], ["O", 0.3417, 0.6773, 0.6496], ["Y", 0.1709, 0.4208, 0.7398], ["Y", 0.5828, 0.4281, 0.7401], ["O", 0.4078, 0.9168, 0.7657], ["O", 0.683, 0.6718, 0.7148], ["O", 0.9065, 0.9852, 0.7505], ["O", 0.5096, 0.9947, 0.9625], ["O", 0.4865, 0.0533, 0.7121], ["O", 0.2282, 0.5887, 0.7726], ["O", 0.4134, 0.4179, 0.8393], ["O", 0.2804, 0.0017, 0.8385], ["O", 0.3242, 0.1666, 0.6497], ["Si", 0.433, 0.9027, 0.7303], ["O", 0.8339, 0.9882, 0.9155], ["Y", 0.3482, 0.2154, 0.8642], ["Y", 0.4436, 0.6088, 0.8708], ["Y", 0.5209, 0.7047, 0.6813], ["O", 0.9944, 0.9791, 0.6483], ["O", 0.55, 0.2936, 0.7794], ["O", 0.7954, 0.0885, 0.7071], ["Si", 0.8484, 0.0067, 0.9508], ["Y", 0.7005, 0.1794, 0.8595], ["O", 0.9914, 0.7362, 0.8798], ["O", 0.9121, 0.5701, 0.7576], ["O", 0.8218, 0.6614, 0.9622]]}, "definitions": "The barrier for holes is the channel's valence edge less the insulator's, and that for electrons is the insulator's conduction edge less the channel's. By our own rule, the glass's valence edge passes over one filled level for every 20 anions, which in oxides usually puts it 0.2 to 0.7 eV under the highest, and with nitrogen can put it further. Its conduction edge passes over up to as many empty levels that are spread over fewer than ten atoms.", "run_times": ["r²SCAN and HSE06 on the channel's crystal (8 atoms): 8 s on 16 vCPUs (Intel Xeon).", "melt, quench and vibrations of the glass with PET-MAD, 6 runs (104 atoms): 2,905 to 3,006 s each on 4 vCPUs (AMD EPYC).", "r²SCAN relaxation of the glass in the DFT code, 6 runs (104 atoms): 149 to 583 s each on 16 vCPUs (AMD EPYC, Intel Xeon).", "levels of the glass in the DFT code, once with HSE06 and twice with dielectric-dependent PBE0, 6 runs (104 atoms): 224 to 432 s each on 16 vCPUs (AMD EPYC, Intel Xeon).", "melt and quench of the insulator on the channel with PET-MAD, 10 runs (271 atoms): 618 to 1,566 s each on 16 vCPUs (AMD EPYC, Intel Xeon).", "r²SCAN relaxation of the stack in the DFT code, 10 runs (367 atoms): 210 to 615 s each on 16 vCPUs (AMD EPYC, Intel Xeon)."]}